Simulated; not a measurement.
{"formula": "BaSnAs2", "space_group": "I4/mcm", "property": "relaxed structure and formation energy", "method": {"name": "r²SCAN+rVV10", "program": "dft"}, "notes": ["A learned potential took the relaxation's first steps, and DFT finished it. No distortion of lower symmetry was looked for, except any that an order of spins or orbitals brings, so the crystal may be unstable against one.", "The values with spin–orbit coupling rest on a further run, with no atom moved. All the others leave it out.", "The hull is built from a list of measured and predicted phases of these elements, in the same method. Most of those were relaxed by a learned potential and then loosely by DFT, which in a few left the potential's cell as it was.", "The formation energy is relative to bcc Ba, grey Sn and grey As."], "caution": "Some of these results are doubtful; see the notes after them.", "structure": {"cell": {"a": 7.981, "c": 7.059}, "sites": [["Ba", "4a", 0, 0, 0.25], ["Sn", "4b", 0, 0.5, 0.25], ["As", "8h", 0.1771, 0.6771, 0]], "relaxed_in": "r²SCAN+rVV10", "before_relaxation": {"source": "a calculated one, made by putting other elements into a structure from the Materials Project or the Crystallography Open Database and relaxing it with the learned potential PET-OMat", "space_group": "I4/mcm", "cell": {"a": 8.066, "c": 7.223}, "sites": [["Ba", "4a", 0, 0, 0.25], ["Sn", "4b", 0, 0.5, 0.25], ["As", "8h", 0.1768, 0.6768, 0]]}}, "values": {"formation_energy_eV_per_atom": -0.796, "energy_above_hull_meV_per_atom": 1, "cohesive_energy_eV_per_atom": 3.75, "band_gap_eV": 0.0, "states_at_fermi_level_per_eV_per_atom": 0.02, "unenhanced_sommerfeld_coefficient_mJ_per_K2_per_mol_of_atoms": 0.05, "density_g_per_cm3": 6.0, "volume_Å3_per_atom": 28.11, "magnetic_order": "none", "formation_energy_with_spin_orbit_eV_per_atom": -0.795, "band_gap_with_spin_orbit_eV": 0.0, "states_at_fermi_level_with_spin_orbit_per_eV_per_atom": 0.02, "dimensions_of_bonding": 3, "is_polar": false, "nearest_neighbours_Å": {"Sn–As": 2.67, "Ba–As": 3.43}, "neighbours": {"Ba": "8 As at 3.43 Å", "Sn": "4 As at 2.67 Å [SnAs₄ tetrahedron, angles 97 to 116°]", "As": "2 Sn at 2.67 Å (83° apart) and 4 Ba at 3.43 Å"}, "shortest_distances_of_other_pairs_Å": {"Ba–Ba": 3.53, "Sn–Sn": 3.53, "Ba–Sn": 3.99}, "lowest_mixture_of_other_formulas": [{"formula": "BaSn2As2", "space_group": "R-3m", "share_of_atoms": 0.469, "formation_energy_eV_per_atom": -0.662, "structure_is_by_analogy": true}, {"formula": "Ba3Sn2As4", "space_group": "P2_1/c", "share_of_atoms": 0.281, "formation_energy_eV_per_atom": -1.022, "structure_is_from": "the Materials Project"}, {"formula": "BaAs3", "space_group": "C2/m", "share_of_atoms": 0.25, "formation_energy_eV_per_atom": -0.795, "structure_is_from": "the Materials Project"}], "energy_above_that_mixture_meV_per_atom": 1}, "notes_on_the_results": {"notes": ["The states at the Fermi level are averaged over about 0.1 eV. Its bands overlap so little that this average may be what gives it most of them, so they and the Sommerfeld coefficient are only rough.", "Through its 8 As, Ba shares faces with 2 Ba, edges with 4 Ba and 4 Sn, and corners with 8 Ba and 8 Sn. Through its 4 As, Sn shares edges with 4 Ba and 2 Sn, and corners with 8 Ba.", "Another structure of this formula, one from Alexandria in space group C2/c, lies 6 meV per atom above the crystal.", "No moments survive from a start with parallel spins.", "Any gap is under 0.05 eV, as the valence and conduction bands touch or nearly do.", "With spin–orbit coupling it has no gap, as the valence and conduction bands overlap by at least 0.14 eV. Without it there is none, as they touch.", "Its bands, in r²SCAN+rVV10, touch or overlap only slightly, and that functional can close a real gap."], "on_the_method": {"known_error": "On compounds with a large volume per atom in our tests, it missed measured formation enthalpies by 0.06 eV per atom and volumes by 1.7% on average. Its competing phases and elements may have used any of our builds. Put on one zero, their energies agreed within 0.13 meV per atom in nine of ten, but about one magnetic run in fifty ended in another state."}}, "run_times": {"relaxation_and_ground_state": ["The learned potential PET-MAD, first guess at the structure, which DFT may not use (8 atoms): 16 s on 4 vCPUs (AMD EPYC).", "r²SCAN+rVV10 single point, 4 runs (8 atoms): from 6 s (4×4×4 k-mesh, light settings) to 11 s (192 k-points) on 4 vCPUs (AMD EPYC), summing to 37 s.", "r²SCAN+rVV10 relaxation (8 atoms, 5×5×5 k-mesh, 5 steps): 17 s on 4 vCPUs (AMD EPYC).", "r²SCAN+rVV10 single point with band energies, 3 runs (8 atoms, 5×5×5 k-mesh): from 10 s (bands at 24 k-points) to 14 s (bands at 37 k-points) on 4 vCPUs (AMD EPYC), summing to 38 s.", "r²SCAN+rVV10 single point with band energies (8 atoms, 5×5×5 k-mesh, bands at 352 k-points): 13 s on 16 vCPUs (AMD EPYC).", "r²SCAN+rVV10 single point with density of states (8 atoms, 5×5×5 k-mesh, 10×10×10 k-mesh for the density of states): 9 s on 16 vCPUs (AMD EPYC).", "r²SCAN+rVV10+SOC single point with density of states (8 atoms, 5×5×5 k-mesh, 10×10×10 k-mesh for the density of states): 69 s on 16 vCPUs (AMD EPYC).", "r²SCAN+rVV10+SOC single point with band energies (8 atoms, 5×5×5 k-mesh, bands at 10 k-points): 8 s on 16 vCPUs (AMD EPYC).", "Together these used 34 vCPU-minutes."]}}